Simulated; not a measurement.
{"step": "AlF2* → AlF* + F*", "face": "Ru(0001)", "about": "Part of a network of reactions for the thermal atomic layer deposition of Ru on itself. The slab was cut from the crystal at rev-vdW-DF2's lattice (a = 2.711, c = 4.276 Å), and is 6.4 Å thick, with its lowest 50% of atoms held. In rev-vdW-DF2's tests of this slab with Cl, CO and an adatom, a finer k-mesh than the energies' moved an energy of adsorption by up to 0.01 eV (0.5%), a wider cell (where the site was the same) by 0.01 eV (0.6%), and more held layers by 0.07 eV (3.3%), where the percentages are of those energies' mean size.", "method": "Plane-wave PAW DFT in our DFT code. rev-vdW-DF2 made the structures and vibrations, from starts that learned potentials proposed, and r²SCAN+rVV10, optB88-vdW and RPBE are single points on those structures. optB88-vdW is close kin to rev-vdW-DF2, so their agreement shows little, and RPBE has no dispersion, so it binds large fragments too weakly. A star marks what is adsorbed. Each fragment is alone in its cell on a clean face, where a film that grows is crowded and rough. Energies are electronic, with no zero-point energy unless they say so. The slab is Ru64, with its lowest 32 atoms held, in a cell of 1.02 nm² by 22.5 Å, with a dipole correction. Its k-mesh is 2×2 shifted for structures and 3×3 shifted for energies, which are extrapolated from a Gaussian smearing of 0.2 eV. Each energy had a search for lower electronic states. rev-vdW-DF2's also tested for a magnet, and the other methods have spin only where it found one. Wavenumbers are with the slab held still, so by the reduced mass the stretch of a bond to one of its atoms is too low, by up to about half where that atom is much the lighter. Reactants and products are each at their lowest found, and apart, from runs that aren't among those timed here. Atoms count as bonded within 1.22 times the sum of their covalent radii plus 0.1 Å, and hollows of different stacking aren't told apart.", "search": "The learned potential PET-MAD began 18 scans and 40 guesses with the bonds half made, and refined the lowest, which it also tried at 24 other places. Another learned potential climbed from 32 copies of the lowest tops. DFT tried 4 of the lowest paths, and a lower one may exist. Moves between sites and conformers are taken to be faster than the step. One calculator jumped between all these structures, which is the likely cause of any warning on its trajectory's energy.", "known_errors": ["Against 15 barriers of small molecules on Ru, Rh, Ir and NiAl, derived from measurements (three are those of functionals that match molecular beams, one of them RPBE), the mean absolute error was 0.41 eV (46% of the mean size) in rev-vdW-DF2, 0.50 (55%) in r²SCAN+rVV10, 0.35 (39%) in optB88-vdW and 0.16 (18%) in RPBE. On average rev-vdW-DF2 put the 7 from the gas 0.56 eV (77%) too low, the 5 splittings on the surface 0.29 eV (31%) too low and the 3 recombinations 0.28 eV (22%) too high. In rev-vdW-DF2, 29 differences between them of over 0.2 eV (0.87 on average) were 58% off, and 86% had the right sign. So rev-vdW-DF2 missed our pass mark (0.2 eV and 25%, with differences under 50% off and 85% right in sign). RPBE met it. Trends between faces are barely tested. No measured case had a halogen, a precursor or a large ligand, or was on Mo or a silicide.", "In all 26 whole reactions that were checked against tabulated enthalpies (of metal halides, carbonyls and RuO₄), all four methods put the way from the gaseous precursor to the film too far uphill, by a mean 1.6 to 1.9 eV a molecule (47% to 57% of the mean size). Their spread doesn't show this error, and how it's shared among the steps is unknown.", "A random 162 steps were searched again on PET-MAD alone, about three times as hard and from another seed. In rev-vdW-DF2 its top was over 0.1 eV lower (about 14% of a typical barrier) in 24, and that much higher in 11. Only 10 of the lower ones were converged saddles that lead to the products, and those were at most 0.5 eV lower.", "As a test of the program alone, VASP made r²SCAN+rVV10 single points on the same structures for 1099 steps of smaller fragments without spin. Its barriers differed from our DFT code's by a mean 0.004 eV (0.6% of their mean size), and by at most 0.03."], "outcome": "The top is a saddle that was converged on DFT's forces, with a negative curvature along its mode. DFT relaxations from its two sides gave the structures before and after it. Those could stop at 0.05 eV/Å, so either may be a shelf and no true minimum.", "top_above_the_reactants_eV": {"rev-vdW-DF2": 0.97, "r²SCAN+rVV10": 1.01, "optB88-vdW": 1.01, "RPBE": 1.05, "range": "0.08 eV, 8% of their mean size (0.04 eV without RPBE)"}, "reaction_energy_eV": {"rev-vdW-DF2": 0.76, "r²SCAN+rVV10": 0.77, "optB88-vdW": 0.81, "RPBE": 0.84, "range": "0.08 eV, 10% of their mean size (0.05 eV without RPBE)", "signs": "agree"}, "rates": {"about": "By transition-state theory, at kT/h over the highest in free energy of the top and the two sides, with no tunnelling, diffusion or count of equivalent paths. Where two fragments meet, a constant is per site, and is to be multiplied by both coverages. The adsorbate's atoms vibrate harmonically on a rigid slab, with imaginary modes and those under 50 cm⁻¹ raised to that, which understates the entropy of what is loosely bound.", "°C": [200, 300, 400], "forward": {"rev-vdW-DF2_zero_point_change_to_the_top_eV": -0.03, "rev-vdW-DF2_prefactor_over_the_top_at_300_°C_per_s": "6.3e+12", "log10_rate_constant_per_s": {"rev-vdW-DF2": [2.8, 4.6, 5.8], "r²SCAN+rVV10": [2.3, 4.2, 5.5], "optB88-vdW": [2.4, 4.2, 5.5], "RPBE": [1.9, 3.8, 5.2], "range": [0.9, 0.8, 0.6], "range_without_RPBE": [0.5, 0.4, 0.3]}}, "backward": {"rev-vdW-DF2_zero_point_change_to_the_top_eV": -0.01, "rev-vdW-DF2_prefactor_over_the_top_at_300_°C_per_s": "4.7e+12", "log10_rate_constant_per_s": {"rev-vdW-DF2": [10.6, 11.0, 11.2], "r²SCAN+rVV10": [10.2, 10.6, 10.9], "optB88-vdW": [10.7, 11.0, 11.3], "RPBE": [10.5, 10.9, 11.1], "range": [0.5, 0.4, 0.4], "range_without_RPBE": [0.5, 0.4, 0.4]}}}, "in_rev-vdW-DF2": {"apart": {"AlF2*": "Al to 3 Ru; F to 1 Ru", "AlF*": "Al to 3 Ru", "F*": "F to 3 Ru"}, "along_the_path": {"before": {"eV_against_the_top_on_the_structures_mesh": -0.96, "parting_Al1–F3_Å": 1.74, "bonded": "Al to 3 Ru; F to 1 Ru"}, "top": {"eV_against_the_top_on_the_structures_mesh": 0.0, "parting_Al1–F3_Å": 2.66, "bonded": "Al to 3 Ru; F to 2 Ru"}, "after": {"eV_against_the_top_on_the_structures_mesh": -0.15, "parting_Al1–F3_Å": 4.29, "bonded": "Al to 3 Ru; F to 3 Ru"}}, "at_the_top": {"bonds_to_the_slab_Å": {"Al1–Ru(s)": [2.49, 2.58, 2.67], "F3–Ru(s)": [2.25, 2.31]}, "own_bonds_Å": {"Al1–F2": 1.65}, "bader_charge_e": 0.25, "bader_charges_e": {"Al1": 1.8, "F2": -0.87, "F3": -0.68}, "work_function_eV": {"clean": 5.3, "with_it": 5.81}, "d_band_centre_of_the_bonded_atoms_when_clean_eV": -1.46, "largest_move_of_a_slab_atom_Å": 0.06, "wavenumbers_cm-1": "129i 64 74 99 127 139 226 325 837", "structure_Å": "Al1 0.00 0.00 2.02; F2 -0.09 -0.02 3.67; F3 -1.44 2.21 1.73; Ru(s) -0.19 -1.63 0.02; Ru(s) -1.57 0.78 0.01; Ru(s) 1.23 0.77 0.00; Ru(s) -0.19 3.09 0.00"}}, "run_times": ["a search for a fragment's poses with the learned potential PET-MAD (67 atoms): 295 s on 16 vCPUs (Intel Xeon).", "a search for a step's saddles with the learned potential PET-MAD (67 atoms): 482 s on 16 vCPUs (AMD EPYC).", "rev-vdW-DF2 search for a saddle and its ends in our DFT code, with the learned potential PET-MAD choosing the steps, 2 runs (67 atoms): 312 to 588 s each on 16 vCPUs (AMD EPYC).", "rev-vdW-DF2 relaxation of a slab in our DFT code (64 atoms): 29 s on 16 vCPUs (AMD EPYC).", "rev-vdW-DF2 single point on a slab in our DFT code, with a search for lower electronic states, 3 runs (64 to 67 atoms): 16 to 310 s each on 16 vCPUs (AMD EPYC).", "r²SCAN+rVV10 single point on a slab in our DFT code, with a search for lower electronic states, 2 runs (64 to 67 atoms): 130 to 250 s each on 16 vCPUs (AMD EPYC).", "optB88-vdW single point on a slab in our DFT code, with a search for lower electronic states, 2 runs (64 to 67 atoms): 32 to 43 s each on 16 vCPUs (AMD EPYC).", "RPBE single point on a slab in our DFT code, with a search for lower electronic states, 2 runs (64 to 67 atoms): 24 to 64 s each on 16 vCPUs (AMD EPYC, Intel Xeon).", "searches for saddles and their ends with a learned potential, and not DFT (67 atoms): 16 s on one shared H100.", "rev-vdW-DF2 force constants of an adsorbate by finite differences in our DFT code (67 atoms): 649 s on 16 vCPUs (Intel Xeon)."]}